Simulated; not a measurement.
{"formula": "SrCo2(AsO4)2", "space_group": "P-1", "property": "a calculation that gave no result", "of": {"calculation": "the dielectric response"}, "method": {"name": "the dielectric response, for the crystal as relaxed in r²SCAN+U (U = 2.3 eV on Co)", "program": "dft"}, "notes": ["Perturbation theory here doesn't take r²SCAN+U with spin. So this calculation moves atoms for the vibrations and the Born charges, and takes the electronic permittivity from HSE06, or failing that from PBEsol. It also repeats the whole in PBEsol, for comparison.", "The remaining notes are on the crystal's structure and ground state.", "In our tests on oxides, the gap in r²SCAN with a U missed measured ones by 0.5 eV on average, and was about as often too wide as too narrow.", "r²SCAN+U can choose the wrong magnetic order, or give one to a crystal that really has none."], "structure": {"cell": {"a": 5.676, "b": 7.008, "c": 9.482, "alpha": 106.72, "beta": 106.86, "gamma": 98.77}, "sites": [["Sr", "2i", 0.1946, 0.2433, 0.4495], ["Co", "2i", 0.0835, 0.8011, 0.9427], ["Co", "2i", 0.3322, 0.2411, 0.8515], ["As", "2i", 0.1585, 0.6815, 0.2605], ["As", "2i", 0.4566, 0.7766, 0.7972], ["O", "2i", 0.0397, 0.319, 0.9148], ["O", "2i", 0.0526, 0.8416, 0.3841], ["O", "2i", 0.1009, 0.4418, 0.2642], ["O", "2i", 0.2487, 0.9309, 0.8078], ["O", "2i", 0.2383, 0.0757, 0.1341], ["O", "2i", 0.3802, 0.6282, 0.6108], ["O", "2i", 0.4134, 0.657, 0.9252], ["O", "2i", 0.4721, 0.7703, 0.2956]], "relaxed_in": "r²SCAN+U (U = 2.3 eV on Co)", "starting_structure": "a calculated one from the Materials Project"}, "ground_state": {"method": "r²SCAN+U", "program": "dft", "energy_above_hull_meV_per_atom": 0, "magnetic_order": "antiferromagnetic"}, "notes_on_the_results": {"notes": ["It was stopped before it finished."]}, "run_times": {"this_calculation": ["r²SCAN+U finite-difference Γ-point phonons with their ground state, unfinished (52 atoms, 18 k-points, spin-polarised): 5.1 h on 16 vCPUs (AMD EPYC)."]}}